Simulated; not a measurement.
{"formula": "CuGaO2", "space_group": "R-3m", "property": "the electronic and static permittivities, Born charges and optical vibrations at Γ", "method": {"name": "the dielectric response, starting from the crystal as relaxed in RPBE", "program": "our DFT code", "run_in": "RPBE", "as_run": ["Our DFT code calculated the response to a field and the vibrations at Γ by perturbation theory in RPBE, for the relaxed crystal. The k-mesh may be coarse for the vibrations. It wasn't refined further, since a small error in their forces would change the static permittivity by under 4%."], "by_quantity": ["birefringence: RPBE, of the electrons alone, at long wavelengths; in size", "refractive index: RPBE, of the electrons alone, at long wavelengths"], "in_general": "Perturbation theory gives the electronic permittivity and, except in most magnets, the Born charges. Where it can't take the ground state's functional, another stands in. Harmonic vibrations give the ions' part. Against measurements, r²SCAN's electronic permittivity was typically 5% off (HSE06's 2%), at worst 31% high or 66% low, and the top frequency 3%. Across 120 crystals, r²SCAN's static permittivity was typically 4% off below 20, and 21% above. Our DFT code gives the electrons' response and force constants. A repeat uses VASP. Our own scripts take slopes where runs give only forces or Berry phases, impose symmetry and sum rules, find the modes, and apply Gonze and Lee's formulas.", "caveats": ["In our tests r²SCAN's ε∞ was 7% above measurement in GaAs, but 29% in Cu₂O, whose band edge has d states."]}, "notes": ["Our DFT code calculated the response to a field and the vibrations at Γ by perturbation theory in RPBE, for the relaxed crystal. The k-mesh may be coarse for the vibrations. It wasn't refined further, since a small error in their forces would change the static permittivity by under 4%."], "caution": "Some of these results are doubtful; see the notes after them.", "structure": {"cell": {"a": 3.05, "c": 17.469}, "sites": [["Cu", "3a", 0, 0, 0], ["Ga", "3b", 0, 0, 0.5], ["O", "6c", 0, 0, 0.1081]], "relaxed_in": "RPBE", "starting_structure": "a calculated one from the Materials Project"}, "values": {"electronic_permittivity": 5.84, "static_permittivity": 11.0, "refractive_index": 2.416, "birefringence": 0.25, "lowest_optical_vibration_at_Γ_in_cm⁻¹": 124, "highest_vibration_at_Γ_without_the_longitudinal_shift_in_cm⁻¹": 654, "highest_vibration_at_Γ_with_the_longitudinal_shift_in_cm⁻¹": 683}, "notes_on_the_results": {"notes": ["Electronic permittivity ε∞, with the ions held: 6.23 in the plane of a and b and 5.05 along c, with a mean of 5.84. Well below the gap and above the vibrations, the mean gives a refractive index of 2.416, and the birefringence is 0.250, with the lower index for a field along c. In RPBE, whose gaps are usually too narrow, the least direct gap is only 1.34 eV, so the index and the figures that follow from it may be too large. In our tests r²SCAN's ε∞ was 7% above measurement in GaAs, but 29% in Cu₂O, whose band edge has d states.", "Born charges in e, as means over directions: Cu +0.96 (principal values +0.61, +0.61 and +1.67), Ga +3.24 (principal values +2.71, +3.50 and +3.50), O −2.10.", "Static permittivity, with the ions free and the cell held: 12.7 in the plane of a and b and 7.70 along c, with a mean of 11.0. Of the 5.21 that the ions add to the mean, 4.18 comes from the vibration at 344 cm⁻¹ (kinetic energy 77% O and 21% Ga) and 0.81 from that at 560 cm⁻¹ (80% O and 14% Cu). The lowest vibration that adds 0.1 or more is at 124 cm⁻¹ (59% Cu and 37% Ga), and adds 0.15. The polar vibrations' mean frequency, weighted by what each adds and taken over inverse squares, is 329 cm⁻¹.", "Optical vibrations at Γ, without the longitudinal shift, in cm⁻¹: 124* (×2), 320*, 334 (×2), 344* (×2), 560*, 654. Those marked * are infrared-active. The lowest one's kinetic energy is 59% Cu and 37% Ga, and the highest one's 100% O. With the field that a long polar wave brings, the highest frequency in any direction is 683 cm⁻¹, and that vibration's kinetic energy is 81% O and 10% Cu."], "on_the_method": {"caveats": ["In RPBE, whose gaps are usually too narrow, the least direct gap is only 1.34 eV, so the index and the figures that follow from it may be too large."]}}, "run_times": {"this_calculation": ["Our DFT code, RPBE DFPT Γ-point phonons, permittivity and Born charges with their ground state (4 atoms, 500 k-points, 500-point k-mesh for the density and further k-points of its own for the field's response): 15 s on 4 vCPUs (AMD EPYC)."]}}